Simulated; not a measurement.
{"material": "amorphous SiO₂/largely crystalline HfO₂ with an oxide layer of 50% La and 50% Nb, at 10.9×10¹⁴ cations/cm²", "family": "thinner and thicker dipole layers between amorphous silica and largely crystalline hafnia", "design": {"dopant": "La", "codopant": "Nb", "share": 50, "cations": 12}, "added_cations_1e14_per_cm2": {"La": 5.44, "Nb": 5.44}, "method": "Learned potentials made this structure. NEP89 quenched the two films, and PET-MAD relaxed them, and then, with every mass set to 25 u, melted the middle of the stack at 5000 K, held it at 3200 K for 4.5 ps, cooled it to 1400 K in 9 ps and then to 100 K, and relaxed it. r²SCAN at 500 eV (PAW, Γ point, dipole correction) then relaxed it for up to 12 steps, towards 0.12 eV/Å. Atoms tagged 0 stayed where the potentials put them, and those tagged 2 moved as one body. The undoped stacks' and crystalline oxides' values were calculated beforehand in the DFT code, with the same PAW files. A threshold shift is the vacuum step of a blank, which is the same stack with a layer of HfO₂, less this stack's. The blank's layer has as many cations as this one. What HSE06 adds to the blank is taken from a blank with eight. No cell was tested for whether bonds still join the silica to the hafnia.", "check_against_measurements": "At this dose the method failed its check. With La, Al and Y, mean shifts from the blank were 0.37 V off, where predicting no shift gives 0.29, though the three came out in the measured order. From the stack with no layer, which wasn't the check's zero, they were 0.20 V off. The measured values were interpolated or scaled from other doses, and the other elements and quantities are unchecked at this one. Measured with La alone, in other stacks: −55 mV for each 10¹⁴/cm² (Suarez-Segovia et al., IEEE Electron Device Letters), and −0.35 V from a cap of unknown dose (Sato et al., VLSI Symposium 2008). No measured shift was compared for Nb.", "limits": "There is no silicon channel, gate metal or fixed charge, and the layer was put at the interface by hand. The potentials have no explicit long-range electrostatics. PET-MAD's energies favour large dipoles more than r²SCAN's do, so it probably exaggerates differences between layers. The slab's free faces can set its gap. The melt's height is fixed by an assumed volume for each oxide, which the added thickness mostly repeats.", "note": "This is one small glass. Its step scatters from glass to glass by 0.6 to 1.2 V, depending on the layer, so only the mean of many is a prediction. A state's shares are as the DFT code divides it among the atoms, and another division would give other shares.", "zero_of_the_shifts": "The blank only adds HfO₂ to HfO₂, which should shift nothing, yet its vacuum step lies 0.41 ± 0.05 V from that of the stack with no layer, for an unknown cause. So the zero of these shifts is unsure by about that much, and those from the blank were mostly more negative than the measured ones.", "threshold_shift_of_all_cells_V": {"mean": -0.447, "standard_error": 0.075, "cells": 128, "mean_from_the_stack_with_no_layer": -0.037}, "r2SCAN": {"vacuum_step_hafnia_less_silica_eV": -1.975, "slab_gap_eV": 3.234, "highest_filled_state_shares": {"O": 0.94, "Si": 0.03, "Hf": 0.0, "La": 0.02, "Nb": 0.0}, "lowest_empty_state_shares": {"O": 0.32, "Si": 0.0, "Hf": 0.1, "La": 0.01, "Nb": 0.57}, "threshold_shift_V": 0.171, "largest_force_left_eV_per_angstrom": 0.1, "dopants": {"La": {"effective_coordination_number": 5.46, "oxygen_bond_angstrom": 2.436, "share_of_its_oxygens_on_Si": 0.48, "share_of_its_oxygens_on_Hf": 0.37}, "Nb": {"effective_coordination_number": 4.69, "oxygen_bond_angstrom": 1.927, "share_of_its_oxygens_on_Si": 0.11, "share_of_its_oxygens_on_Hf": 0.64}}, "Si_O_Si_bridges": 41, "oxygens_on_one_Si": 14, "O_O_bonds": 0}, "structure_from_the_learned_potentials": {"cell_angstrom": [10.5, 10.5, 31.0], "elements": "O O Si O O O O O O Si Si O Si Si Si O O O Si O O O Si O O O Si Si O O Si O O O Si O Si O O Si O O O O O Si O Si O Si Si O O Si Si Si O O O O O Si O O O O Si Si O O O O Hf Hf O Hf O O Hf O Hf O O Hf Hf O Hf O Hf O O O O O O Hf O O O O O Hf O Hf O O Hf Hf O O Hf O O O O O O O O O Hf O O O O Hf O O Hf Hf Hf O O Hf O Hf Hf O O O O O Hf O O O O O La Nb O O O O O La Nb O O O Nb O Nb O O O Nb O La Nb O O O La O La O O O La", "tags": "100001000111110101000100000111101001000111011101100111001001000100101010111212121111222121222211111122111121212122212122121122121111222222221122111111111111111111111111111111111111", "positions_angstrom": [[5.576, 4.316, 10.111], [2.27, 1.735, 8.298], [4.449, 5.534, 6.1], [8.019, 7.15, 5.108], [8.524, 3.012, 6.332], [0.389, 4.539, 10.419], [5.318, 6.712, 5.36], [0.569, 9.319, 8.548], [6.514, 10.289, 7.598], [2.966, 0.8, 9.442], [0.316, 8.066, 11.848], [5.799, 8.714, 9.634], [0.557, 0.842, 11.45], [9.663, 7.056, 16.673], [6.81, 8.898, 8.416], [0.643, 1.292, 12.992], [5.598, 1.404, 5.735], [8.334, 9.044, 9.034], [6.651, 0.181, 6.0], [6.735, 7.722, 7.306], [9.37, 0.597, 7.751], [6.518, 2.125, 11.252], [8.494, 4.187, 7.445], [1.124, 5.967, 8.223], [9.398, 8.479, 6.799], [2.342, 7.92, 7.077], [1.857, 1.486, 6.71], [9.722, 3.444, 10.097], [4.342, 1.336, 10.058], [1.8, 7.617, 12.452], [6.725, 3.736, 11.171], [7.057, 4.287, 8.145], [9.896, 5.237, 18.942], [2.818, 5.676, 6.006], [5.484, 4.293, 8.49], [2.549, 6.041, 10.51], [4.62, 2.615, 6.233], [8.17, 0.663, 5.563], [8.886, 5.684, 7.029], [5.303, 9.016, 15.567], [5.505, 5.519, 15.145], [0.197, 10.134, 17.396], [1.88, 10.378, 6.478], [0.078, 9.727, 11.588], [10.127, 1.931, 10.614], [1.058, 5.924, 9.866], [4.791, 5.529, 7.696], [3.113, 6.753, 11.883], [4.163, 10.077, 15.164], [1.972, 9.331, 7.712], [1.638, 6.504, 6.757], [8.309, 3.931, 10.775], [9.218, 8.322, 15.754], [5.595, 8.686, 11.258], [9.27, 1.555, 6.428], [6.573, 7.714, 5.686], [0.182, 7.181, 10.474], [0.367, 1.914, 6.151], [4.869, 4.063, 5.501], [5.405, 10.229, 11.807], [4.868, 2.918, 7.834], [9.285, 6.987, 6.146], [3.149, 9.836, 8.704], [6.812, 7.911, 11.939], [9.59, 3.572, 8.473], [6.321, 9.27, 5.213], [5.126, 1.312, 11.502], [9.541, 9.507, 8.055], [1.986, 0.733, 10.725], [3.066, 2.214, 5.913], [4.208, 7.883, 11.537], [0.346, 6.641, 5.755], [4.933, 4.59, 21.787], [8.185, 4.506, 21.676], [9.97, 8.498, 21.775], [3.043, 0.707, 24.355], [4.738, 6.123, 20.407], [8.292, 9.799, 23.876], [4.769, 9.837, 21.693], [6.541, 7.394, 25.889], [4.904, 10.47, 18.404], [6.498, 8.559, 21.987], [7.749, 3.556, 19.873], [6.676, 1.887, 20.508], [10.042, 5.955, 24.366], [3.038, 4.581, 25.84], [8.296, 3.29, 25.463], [3.438, 4.782, 17.476], [4.794, 8.542, 25.46], [5.207, 8.909, 19.739], [1.294, 7.071, 24.074], [4.791, 1.826, 24.069], [4.793, 7.073, 24.071], [3.04, 9.831, 25.823], [8.574, 5.873, 16.514], [8.304, 9.726, 21.761], [1.231, 7.871, 20.135], [10.194, 0.456, 22.266], [6.553, 0.555, 22.175], [5.983, 9.467, 17.027], [10.041, 7.393, 25.889], [3.043, 5.954, 24.366], [3.004, 0.235, 22.268], [1.173, 4.473, 21.768], [10.47, 2.136, 18.876], [6.759, 1.14, 18.456], [6.542, 5.957, 24.363], [9.774, 7.166, 20.138], [10.046, 2.141, 25.883], [6.479, 6.639, 18.287], [8.293, 8.545, 25.461], [4.775, 1.828, 17.204], [8.298, 4.549, 23.883], [1.297, 1.825, 24.064], [1.288, 9.797, 23.876], [4.904, 3.413, 20.097], [6.545, 9.837, 25.832], [9.785, 3.24, 21.775], [4.798, 9.798, 23.877], [10.047, 4.583, 25.84], [1.405, 9.447, 21.706], [3.043, 2.137, 25.889], [2.93, 10.302, 17.923], [3.232, 8.31, 21.51], [4.788, 4.547, 23.884], [4.792, 3.29, 25.464], [6.497, 5.82, 22.21], [6.543, 4.584, 25.834], [6.413, 7.344, 20.395], [4.977, 6.092, 17.083], [7.909, 4.958, 18.285], [3.012, 5.386, 22.227], [8.291, 7.074, 24.072], [10.044, 0.706, 24.356], [6.542, 2.144, 25.885], [1.293, 8.541, 25.461], [6.542, 0.708, 24.358], [3.045, 7.391, 25.892], [10.042, 9.835, 25.831], [8.294, 1.825, 24.07], [10.053, 5.764, 21.986], [1.596, 2.643, 21.19], [1.295, 3.29, 25.462], [1.293, 4.546, 23.881], [2.568, 2.593, 18.677], [7.969, 0.826, 15.905], [8.14, 8.593, 20.012], [8.499, 0.843, 20.467], [8.364, 9.818, 17.807], [10.494, 1.72, 20.758], [5.958, 4.204, 17.611], [6.423, 4.494, 12.581], [8.007, 6.046, 20.27], [0.691, 6.51, 16.466], [9.691, 7.825, 12.984], [9.72, 10.045, 14.204], [1.326, 0.95, 17.975], [1.376, 1.972, 16.446], [1.105, 0.179, 20.131], [4.376, 7.699, 15.996], [2.908, 6.874, 20.099], [4.357, 2.101, 12.7], [6.916, 2.244, 16.517], [6.542, 3.269, 22.067], [8.325, 3.295, 17.108], [3.757, 5.61, 12.87], [4.818, 4.257, 13.922], [3.372, 7.181, 18.364], [2.745, 1.27, 14.323], [4.242, 3.266, 18.313], [6.144, 2.932, 14.998], [3.403, 3.548, 14.769], [1.294, 9.827, 14.808], [2.119, 8.494, 16.345], [4.876, 0.84, 20.251], [0.972, 4.307, 17.645], [9.597, 7.721, 18.185], [1.865, 5.275, 19.964], [6.5, 8.57, 14.625], [7.551, 6.84, 13.679]]}, "structure_after_r2SCAN": {"cell_angstrom": [10.5, 10.5, 31.0], "elements": "O O Si O O O O O O Si Si O Si Si Si O O O Si O O O Si O O O Si Si O O Si O O O Si O Si O O Si O O O O O Si O Si O Si Si O O Si Si Si O O O O O Si O O O O Si Si O O O O Hf Hf O Hf O O Hf O Hf O O Hf Hf O Hf O Hf O O O O O O Hf O O O O O Hf O Hf O O Hf Hf O O Hf O O O O O O O O O Hf O O O O Hf O O Hf Hf Hf O O Hf O Hf Hf O O O O O Hf O O O O O La Nb O O O O O La Nb O O O Nb O Nb O O O Nb O La Nb O O O La O La O O O La", "tags": "100001000111110101000100000111101001000111011101100111001001000100101010111212121111222121222211111122111121212122212122121122121111222222221122111111111111111111111111111111111111", "positions_angstrom": [[5.568, 4.289, 10.103], [2.27, 1.735, 8.298], [4.449, 5.534, 6.1], [8.019, 7.15, 5.108], [8.524, 3.012, 6.332], [0.411, 4.525, 10.424], [5.318, 6.712, 5.36], [0.569, 9.319, 8.548], [6.514, 10.289, 7.598], [2.974, 0.798, 9.432], [0.253, 8.081, 11.759], [5.732, 8.744, 9.575], [0.5, 0.836, 11.325], [9.417, 7.007, 16.356], [6.81, 8.898, 8.416], [0.455, 1.342, 12.845], [5.598, 1.404, 5.735], [8.33, 9.048, 9.037], [6.651, 0.181, 6.0], [6.735, 7.722, 7.306], [9.37, 0.597, 7.751], [6.574, 2.108, 11.218], [8.494, 4.187, 7.445], [1.124, 5.967, 8.223], [9.398, 8.479, 6.799], [2.342, 7.92, 7.077], [1.857, 1.486, 6.71], [9.731, 3.452, 10.075], [4.372, 1.308, 10.01], [1.731, 7.637, 12.394], [6.747, 3.726, 11.129], [7.057, 4.287, 8.145], [9.614, 5.145, 18.631], [2.818, 5.676, 6.006], [5.484, 4.293, 8.49], [2.534, 6.113, 10.428], [4.62, 2.615, 6.233], [8.17, 0.663, 5.563], [8.886, 5.684, 7.029], [5.071, 8.937, 15.214], [5.378, 5.43, 14.929], [-0.136, 10.07, 17.029], [1.88, 10.378, 6.478], [0.035, 9.73, 11.434], [10.109, 1.905, 10.456], [1.036, 5.924, 9.844], [4.791, 5.529, 7.696], [3.062, 6.818, 11.803], [3.933, 9.987, 14.788], [1.972, 9.331, 7.712], [1.638, 6.504, 6.757], [8.331, 3.943, 10.769], [8.936, 8.272, 15.461], [5.564, 8.691, 11.196], [9.27, 1.555, 6.428], [6.573, 7.714, 5.686], [0.12, 7.16, 10.415], [0.367, 1.914, 6.151], [4.869, 4.063, 5.501], [5.478, 10.24, 11.775], [4.868, 2.918, 7.834], [9.285, 6.987, 6.146], [3.149, 9.836, 8.704], [6.768, 7.816, 11.753], [9.59, 3.572, 8.473], [6.321, 9.27, 5.213], [5.169, 1.307, 11.434], [9.541, 9.507, 8.055], [2.006, 0.763, 10.744], [3.066, 2.214, 5.913], [4.135, 7.984, 11.518], [0.346, 6.641, 5.755], [4.608, 4.535, 21.392], [7.863, 4.439, 21.293], [9.648, 8.447, 21.426], [2.718, 0.635, 23.962], [4.424, 6.058, 20.009], [7.968, 9.727, 23.483], [4.447, 9.783, 21.293], [6.216, 7.322, 25.496], [4.576, 10.416, 18.018], [6.173, 8.504, 21.618], [7.446, 3.488, 19.514], [6.348, 1.835, 20.136], [9.717, 5.883, 23.973], [2.714, 4.509, 25.447], [7.971, 3.218, 25.069], [3.151, 4.727, 17.124], [4.469, 8.47, 25.067], [4.9, 8.858, 19.364], [0.969, 6.999, 23.681], [4.466, 1.754, 23.676], [4.468, 7.001, 23.678], [2.715, 9.759, 25.43], [8.353, 5.803, 16.167], [7.978, 9.669, 21.375], [0.911, 7.809, 19.799], [9.879, 0.399, 21.878], [6.231, 0.502, 21.792], [5.694, 9.41, 16.689], [9.716, 7.321, 25.496], [2.718, 5.882, 23.973], [2.68, 0.18, 21.88], [0.857, 4.412, 21.367], [10.16, 2.072, 18.502], [6.448, 1.083, 18.103], [6.217, 5.885, 23.97], [9.468, 7.095, 19.82], [9.721, 2.068, 25.49], [6.224, 6.611, 17.919], [7.968, 8.473, 25.068], [4.474, 1.76, 16.826], [7.973, 4.477, 23.49], [0.972, 1.753, 23.671], [0.963, 9.724, 23.483], [4.585, 3.343, 19.732], [6.22, 9.765, 25.439], [9.476, 3.189, 21.388], [4.473, 9.726, 23.484], [9.722, 4.511, 25.447], [1.089, 9.387, 21.318], [2.718, 2.065, 25.496], [2.623, 10.232, 17.507], [2.926, 8.268, 21.111], [4.463, 4.475, 23.49], [4.467, 3.218, 25.071], [6.168, 5.763, 21.824], [6.218, 4.512, 25.441], [6.095, 7.288, 20.022], [4.714, 6.024, 16.753], [7.633, 4.908, 17.935], [2.692, 5.343, 21.844], [7.966, 7.002, 23.679], [9.72, 0.634, 23.963], [6.218, 2.071, 25.492], [0.968, 8.468, 25.068], [6.218, 0.636, 23.964], [2.72, 7.319, 25.499], [9.717, 9.763, 25.438], [7.969, 1.753, 23.676], [9.74, 5.708, 21.624], [1.28, 2.585, 20.811], [0.97, 3.217, 25.069], [0.968, 4.473, 23.488], [2.266, 2.502, 18.296], [7.736, 0.762, 15.617], [7.827, 8.521, 19.662], [8.184, 0.783, 20.09], [8.047, 9.696, 17.472], [10.166, 1.666, 20.369], [5.687, 4.129, 17.337], [6.413, 4.494, 12.514], [7.693, 5.982, 19.912], [0.435, 6.464, 16.132], [9.606, 7.864, 12.861], [9.465, 10.108, 13.972], [1.012, 0.863, 17.596], [1.049, 1.919, 16.084], [0.786, 0.118, 19.741], [4.155, 7.611, 15.626], [2.597, 6.826, 19.7], [4.342, 2.156, 12.558], [6.687, 2.173, 16.255], [6.222, 3.212, 21.701], [8.097, 3.25, 16.79], [3.682, 5.631, 12.732], [4.665, 4.174, 13.692], [3.066, 7.171, 17.982], [2.561, 1.258, 14.084], [3.93, 3.197, 17.936], [5.941, 2.86, 14.739], [3.208, 3.539, 14.534], [1.068, 9.854, 14.518], [1.901, 8.389, 15.873], [4.545, 0.788, 19.864], [0.654, 4.229, 17.257], [9.316, 7.633, 17.87], [1.574, 5.217, 19.577], [6.305, 8.514, 14.324], [7.46, 6.745, 13.52]]}, "run_times": ["melt and quench of 2 cells with the learned potential PET-MAD, 64 runs (180 atoms): 2,250 to 5,180 s each on 4 vCPUs (AMD EPYC, Intel Xeon).", "r²SCAN relaxation, 128 runs (180 atoms): 137 to 967 s each on 16 vCPUs (AMD EPYC, Intel Xeon).", "HSE06 single point, 4 runs (180 atoms): 591 to 1,078 s each on 16 vCPUs (AMD EPYC, Intel Xeon)."]}